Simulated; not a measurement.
{"formula": "Cu2Ge", "space_group": "P-62m", "property": "optical response and colour of a metal", "method": {"name": "r²SCAN", "program": "dft", "known_error": "In our tests on 21 metals, its reflectance near 633 nm missed the measured one by 4 percentage points in the median, but by 19 to 28 in copper, TiN and AuAl₂, and in an earlier test by 38 in VN."}, "notes": ["The spectrum is that of independent particles, without local fields or spin–orbit coupling. The free electrons' damping isn't calculated, but taken as 0.1 eV. The transitions between bands are smeared by 0.1 eV, and their lifetimes, which would smooth peaks and dips, are left out.", "A reflectance is a flat surface's at normal incidence, and the colour is that of its mirror reflection in daylight. They and ε are means over polarisations. The film is free-standing and has that mean ε, and the sunlight is AM1.5G. The sphere is far smaller than the wavelength, and a value for a range is a mean over photon energy. The dip is the lowest clear local minimum from 390 to 750 nm, and its place is only rough.", "r²SCAN puts the filled d bands of Cu too high, so any transitions from them begin too low, in a true metal by some tenths of an eV.", "The lowest plasmon is taken as the first energy at which ε₁ rises through zero with an ε₂ under 2, or under 5 if that zero is sharp. The strongest peak of energy loss can lie far higher. Over 8 eV ε₁ often grazes zero, so the plasmon can be many eV wide, and another zero could have counted. Its energy hasn't been tested against measurement."], "caution": "The crystal's structure or ground state is in some doubt; see the notes after the results.", "values": {"unscreened_plasma_energy_of_free_electrons_eV": 5.98, "least_unscreened_plasma_energy_over_polarisations_eV": 5.67, "polarisation_of_plasmon_and_onset": "along c", "lowest_plasmon_eV": 14.42, "interband_onset_eV": null, "reflectance_percent": {"450 nm": 62, "550 nm": 64, "633 nm": 59, "650 nm": 59}, "permittivity_at_633_nm": {"ε1": -4.8, "ε2": 19}, "dip_in_reflectance": {"wavelength_nm": 420, "reflectance_percent": 59}, "interband_ε2": {"0.5 eV": 97, "0.75 eV": 62, "1 eV": 39, "1.25 eV": 24, "1.5 eV": 19, "2 eV": 18, "3 eV": 16, "5 eV": 7.8}, "plasmonic_quality_−ε1/ε2_at_633_nm": 0.26, "colour_CIELAB": {"L*": 83, "a*": -4, "b*": 1, "C*": 4}, "sunlight_absorbed_by_an_opaque_piece_percent": 31, "daylight_through_a_10_nm_film_percent": 20, "width_of_hyperbolic_range_eV": 0.0, "absorption_of_a_small_sphere_in_water_um2_per_um3": {"400 to 700 nm": 13, "700 to 1350 nm": 4.7}, "mean_interband_ε2_from_800_to_2500_nm": 44}, "structure": {"cell": {"a": 7.015, "c": 2.775}, "sites": [["Cu", "3f", 0.3649, 0, 0], ["Cu", "3g", 0.6978, 0, 0.5], ["Ge", "1a", 0, 0, 0], ["Ge", "2d", "1/3", "2/3", 0.5]], "relaxed_in": "r²SCAN", "starting_structure": "a calculated one from the Alexandria database"}, "ground_state": {"method": "r²SCAN", "program": "dft", "energy_above_hull_meV_per_atom": 120, "magnetic_order": "none"}, "notes_on_the_results": {"notes": ["The free electrons' plasma energy is 5.98 eV (5.7 across c and 6.6 along c). The plasmon is given for light polarised along c, where the crystal conducts best. With the transitions between bands, the lowest plasmon lies at 14.42 eV, where that polarisation's ε₁ rises through zero and ε₂, with the free electrons' part, is 0.79.", "For light polarised along c, the ε₂ of the transitions between bands is already over 1 at 0.3 eV, the lowest energy that is looked at, so no onset is given. A clear window, in which it stays under 1 just above the plasmon, is looked for only where the plasmon lies under 5 eV.", "At 633 nm, by axis, ε is 4.6 + 19i across c and −23 + 18i along c. Depending on the polarisation, it reflects 49% across c and 79% along c, a contrast of 30 points.", "The absorption of a small sphere of it in water has no strong, clear peak between 0.5 and 5 eV, but rises to 70 μm² per μm³ by 5 eV. The sphere's plasmon needs ε₁ near −3.5 and a small ε₂.", "From 1.76 eV to 2.33 eV, ε₁ is negative for one polarisation and positive for another. But to count as hyperbolic it has to be larger in size than ε₂ in both, and no such range is 0.05 eV wide. Within that stretch it comes nearest at 2.04 eV, where ε is 6.0 + 21i across c and −22 + 17i along c.", "The remaining notes are on the crystal's structure and ground state.", "Another structure of this formula, one from Alexandria in space group P4/nmm, lies 39 meV per atom below the crystal."]}, "run_times": {"this_property": ["r²SCAN single point with independent-particle optics (9 atoms, 576 k-points, 118 bands, k·p interpolation between the k-points): 1.8 min on 4 vCPUs (AMD EPYC)."]}}